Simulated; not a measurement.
{"series": "H at the O vacancy of amorphous Al₂O₃ in a stack of amorphous Al₂O₃ on amorphous InGaZnO₄, by its depth at interface 2, amorphous InGaZnO₄ over amorphous Al₂O₃", "what_changes": "its depth, and with it the local bonds and strain, which differ from site to site", "about": "These values are gathered from the members' own records, and the series may have further members that aren't given here. A pair of members is compared in the methods that have both. The methods disagree on it if two put it in opposite orders, each by more than any stated margin, and it's otherwise too close to tell if one is within that margin. Signs are counted likewise. A percentage is null where the mean size is within the margin. Agreement between methods doesn't show that they're right.", "quantities": [{"quantity": "the binding energy against the free atoms or radicals, in eV, with the Fermi level at mid-gap in amorphous InGaZnO₄", "methods_and_checks": ["Plane-wave PAW DFT, with waves that fade out about a cutoff of 510 eV and end at 561, the one k-point (¼, ¼, ¼) and 0.01 eV of Gaussian smearing. The meta-GGA r²SCAN and the screened hybrid HSE06 each relaxed all the atoms, at a fixed lattice. The learned potential PET-MAD proposed the forms. Each defect is in its lowest held charge, and a group such as OH is whole unless a note says otherwise. A layer's band edges are calculated apart, in the same functional on a k-mesh, and lined up by the potential at its inner atoms. They are the bulk material's, and lack a thin layer's confinement, though a monolayer's are those of the lone sheet. A crystal's have r²SCAN's shift from spin–orbit coupling, which nothing else has, and a glass's lie in the tails of its bands. Against 10 measured activation energies of H₂'s reaction with dangling bonds and of the H's loss, with zero-point terms, HSE06 was 0.35 eV off on average (16% of their size). That missed our marks, but beat predicting no change between like cases. The others' mean misses were: HISS 0.36 eV (17%), r²SCAN 0.39 eV (18%). At the Si and Ge of a channel, its barriers counted from H₂ in the gas were on average 0.33 eV too low (21%), and its energies to free an H atom 0.48 eV too high (18%). Some of the measured barriers count from H₂ dissolved in the oxide, which could move that first error by 0.1 eV (6%) either way. Those are all in Si, SiGe, SiC or SiO₂, and no other material's, passivant's or step's energy was checked. r²SCAN's anharmonic X–H stretches were on average 2.6% from 12 measured ones, some of them on free surfaces. That failed our check, as it did no better between like cases than predicting no change. Against 10 measured levels of dangling bonds at Si and SiC under SiO₂, HSE06 was 0.58 eV off on average (28% of the gap). That failed our check, as it did no better between like cases than predicting no change. On Si its +1/0 levels were on average 0.31 eV too low (28%), and its 0/−1 levels 0.13 eV too high (12%). On SiC those of a C adatom over a second-layer C, which may not be the measured centre, were 2.01 eV too high (62%). Against 46 measured levels of main-group defects in bulk crystals, placed in the middle of such stacks' channels, HSE06 gave a value for 43, and was 0.13 eV off on average (7% of the gap). That missed our marks, but beat predicting no change between like cases. Against 24 measured levels of transition metals placed likewise, HSE06 was 0.18 eV off on average (13% of the gap). That passed our check. Against 9 measured levels in insulators, which are less surely assigned, HSE06 gave a value for 7, and was 0.54 eV off on average (8% of the insulator's calculated gap), mostly too low. That missed our marks, but beat predicting no change between like cases. Against 36 measured valence offsets at insulators, HSE06 was 0.73 eV off on average (36% of their size), mostly too low. That missed our marks, but beat predicting no change between like cases. HSE06's isotropic hyperfine couplings were a median of 22% from 9 measured ones. That missed our marks, but beat predicting no change between like cases. For amorphous Al₂O₃ on amorphous InGaZnO₄, the HSE06 barrier for holes from amorphous InGaZnO₄ into amorphous Al₂O₃, as a mean over its interfaces, is 1.21 eV (127%) under one laboratory's measurement, and has the opposite sign, so which side's band edge is the higher is probably wrong here."], "members": [{"member": "at a depth of 0.4 Å (O214, which was bonded to two Al and two In)", "note": "At mid-gap HSE06 has the charge +2 when bare, and +3 with the passivant. In HSE06's charge +3 the passivant has left the vacancy's neighbours, and bonds only to O222. The vacancy has itself moved or spread, so that charge's energies and levels include a rearrangement. In HSE06's charge +2 the passivant has left the vacancy's neighbours, and bonds only to O93. That charge's energies and levels are those of the open vacancy with the passivant beside it. This site's other passivants may count from the higher form, so their energies needn't compare with these. Bare: In HSE06's charge +2 the form given has rebonded, so that the defect left the site at which it was made, or spread into the glass. A level to a charge that stayed includes that rearrangement, which needn't be undone when the carrier returns. Bare: In HSE06 these atoms have left their sites in the clean stack, by up to 1.5 Å: in charge 0, Al148. The energies and levels of such a charge include that rearrangement. Bare: In HSE06 the far atoms' potential fits the model of charge +2 poorly, so its correction is less sure. With the passivant: In HSE06's charge +3 the form given has rebonded, so that the defect left the site at which it was made, or spread into the glass. A level to a charge that stayed includes that rearrangement, which needn't be undone when the carrier returns. With the passivant: In HSE06 these atoms have left their sites in the clean stack, by up to 1.9 Å: in charge +1, Zn49 and Al148. The energies and levels of such a charge include that rearrangement. With the passivant: In HSE06 the far atoms' potential fits the model of charge +3 poorly, so its correction is less sure.", "HSE06": 3.97, "HISS": 4.16, "r²SCAN": 3.62}, {"member": "at a depth of 1.4 Å (O194, which was bonded to three Al)", "note": "At mid-gap HSE06 has the charge +2 when bare, and +3 with the passivant. In HSE06's charge +3 the passivant has left the vacancy's neighbours, and bonds only to O236 and O73. The vacancy has itself moved or spread, so that charge's energies and levels include a rearrangement, which the bare defect's may lack. Bare: In r²SCAN charge +2 lies 1.99 eV lower, by its relaxation alone, once the defect has moved to a site nearby, which isn't counted here. With the passivant: In HSE06 these atoms have left their sites in the clean stack, by up to 1.6 Å: in charge +3, O73. The energies and levels of such a charge include that rearrangement.", "HSE06": 3.74, "HISS": 3.84, "r²SCAN": 3.45}, {"member": "at a depth of 2.0 Å (O73, which was bonded to two Al)", "note": "At mid-gap HSE06 has the charge +2 when bare, and +3 with the passivant. Bare: In HSE06's charge +2 the atoms that have moved or rebonded reach nearly or right across the cell, so that form may need its own periodic images. In HSE06's charge +3 the passivant has left the vacancy's neighbours, and bonds only to O139. That charge's energies and levels are those of the open vacancy with the passivant beside it. In HSE06's charge +2 the passivant has left the vacancy's neighbours, and bonds only to O139. That charge's energies and levels are those of the open vacancy with the passivant beside it. With the passivant: In r²SCAN charge +3 lies 0.59 eV lower, by its relaxation alone, once the defect has moved to a site nearby, which isn't counted here. With the passivant: In HSE06 these atoms have left their sites in the clean stack, by up to 1.5 Å: in charge +3 and +2, O111. The energies and levels of such a charge include that rearrangement.", "HISS": 4.13}, {"member": "at a depth of 5.1 Å (O234, which was bonded to three Al)", "note": "At mid-gap HSE06 has the charge +2 when bare, and +3 with the passivant. In HSE06's charge +3 the passivant has left the vacancy's neighbours, and bonds only to O270. The vacancy has itself moved or spread, so that charge's energies and levels include a rearrangement, which the bare defect's may lack. In HSE06's charge +2 the passivant has left the vacancy's neighbours, and bonds only to O201. That charge's energies and levels are those of the open vacancy with the passivant beside it. Bare: In r²SCAN charge +2 lies 0.22 eV lower, by its relaxation alone, once the defect has moved to a site nearby, which isn't counted here. Bare: In HSE06's charge +2 the stack has rebonded well beyond the defect, and an atom over 5 Å away has moved by over 1 Å. Its energy and levels include that rearrangement. With the passivant: In charge +3 the atoms ended in different forms in HSE06 and r²SCAN, so part of their difference is one of structure. With the passivant: In HSE06's charge +3 the stack has rebonded well beyond the defect, and an atom over 5 Å away has moved by over 1 Å. Its energy and levels include that rearrangement.", "HSE06": 3.74, "HISS": 3.88, "r²SCAN": 3.45}]}, {"quantity": "the energy that passivation takes up, in eV, with atoms exchanged with their elements and the Fermi level at mid-gap in amorphous InGaZnO₄", "methods_and_checks": ["Plane-wave PAW DFT, with waves that fade out about a cutoff of 510 eV and end at 561, the one k-point (¼, ¼, ¼) and 0.01 eV of Gaussian smearing. The meta-GGA r²SCAN and the screened hybrid HSE06 each relaxed all the atoms, at a fixed lattice. The learned potential PET-MAD proposed the forms. Each defect is in its lowest held charge, and a group such as OH is whole unless a note says otherwise. A layer's band edges are calculated apart, in the same functional on a k-mesh, and lined up by the potential at its inner atoms. They are the bulk material's, and lack a thin layer's confinement, though a monolayer's are those of the lone sheet. A crystal's have r²SCAN's shift from spin–orbit coupling, which nothing else has, and a glass's lie in the tails of its bands. Against 10 measured activation energies of H₂'s reaction with dangling bonds and of the H's loss, with zero-point terms, HSE06 was 0.35 eV off on average (16% of their size). That missed our marks, but beat predicting no change between like cases. The others' mean misses were: HISS 0.36 eV (17%), r²SCAN 0.39 eV (18%). At the Si and Ge of a channel, its barriers counted from H₂ in the gas were on average 0.33 eV too low (21%), and its energies to free an H atom 0.48 eV too high (18%). Some of the measured barriers count from H₂ dissolved in the oxide, which could move that first error by 0.1 eV (6%) either way. Those are all in Si, SiGe, SiC or SiO₂, and no other material's, passivant's or step's energy was checked. r²SCAN's anharmonic X–H stretches were on average 2.6% from 12 measured ones, some of them on free surfaces. That failed our check, as it did no better between like cases than predicting no change. Against 10 measured levels of dangling bonds at Si and SiC under SiO₂, HSE06 was 0.58 eV off on average (28% of the gap). That failed our check, as it did no better between like cases than predicting no change. On Si its +1/0 levels were on average 0.31 eV too low (28%), and its 0/−1 levels 0.13 eV too high (12%). On SiC those of a C adatom over a second-layer C, which may not be the measured centre, were 2.01 eV too high (62%). Against 46 measured levels of main-group defects in bulk crystals, placed in the middle of such stacks' channels, HSE06 gave a value for 43, and was 0.13 eV off on average (7% of the gap). That missed our marks, but beat predicting no change between like cases. Against 24 measured levels of transition metals placed likewise, HSE06 was 0.18 eV off on average (13% of the gap). That passed our check. Against 9 measured levels in insulators, which are less surely assigned, HSE06 gave a value for 7, and was 0.54 eV off on average (8% of the insulator's calculated gap), mostly too low. That missed our marks, but beat predicting no change between like cases. Against 36 measured valence offsets at insulators, HSE06 was 0.73 eV off on average (36% of their size), mostly too low. That missed our marks, but beat predicting no change between like cases. HSE06's isotropic hyperfine couplings were a median of 22% from 9 measured ones. That missed our marks, but beat predicting no change between like cases. For amorphous Al₂O₃ on amorphous InGaZnO₄, the HSE06 barrier for holes from amorphous InGaZnO₄ into amorphous Al₂O₃, as a mean over its interfaces, is 1.21 eV (127%) under one laboratory's measurement, and has the opposite sign, so which side's band edge is the higher is probably wrong here."], "members": [{"member": "at a depth of 0.4 Å (O214, which was bonded to two Al and two In)", "note": "At mid-gap HSE06 has the charge +2 when bare, and +3 with the passivant. In HSE06's charge +3 the passivant has left the vacancy's neighbours, and bonds only to O222. The vacancy has itself moved or spread, so that charge's energies and levels include a rearrangement. In HSE06's charge +2 the passivant has left the vacancy's neighbours, and bonds only to O93. That charge's energies and levels are those of the open vacancy with the passivant beside it. This site's other passivants may count from the higher form, so their energies needn't compare with these. Bare: In HSE06's charge +2 the form given has rebonded, so that the defect left the site at which it was made, or spread into the glass. A level to a charge that stayed includes that rearrangement, which needn't be undone when the carrier returns. Bare: In HSE06 these atoms have left their sites in the clean stack, by up to 1.5 Å: in charge 0, Al148. The energies and levels of such a charge include that rearrangement. Bare: In HSE06 the far atoms' potential fits the model of charge +2 poorly, so its correction is less sure. With the passivant: In HSE06's charge +3 the form given has rebonded, so that the defect left the site at which it was made, or spread into the glass. A level to a charge that stayed includes that rearrangement, which needn't be undone when the carrier returns. With the passivant: In HSE06 these atoms have left their sites in the clean stack, by up to 1.9 Å: in charge +1, Zn49 and Al148. The energies and levels of such a charge include that rearrangement. With the passivant: In HSE06 the far atoms' potential fits the model of charge +3 poorly, so its correction is less sure.", "HSE06": -1.71, "HISS": -1.9, "r²SCAN": -1.29}, {"member": "at a depth of 1.4 Å (O194, which was bonded to three Al)", "note": "At mid-gap HSE06 has the charge +2 when bare, and +3 with the passivant. In HSE06's charge +3 the passivant has left the vacancy's neighbours, and bonds only to O236 and O73. The vacancy has itself moved or spread, so that charge's energies and levels include a rearrangement, which the bare defect's may lack. Bare: In r²SCAN charge +2 lies 1.99 eV lower, by its relaxation alone, once the defect has moved to a site nearby, which isn't counted here. With the passivant: In HSE06 these atoms have left their sites in the clean stack, by up to 1.6 Å: in charge +3, O73. The energies and levels of such a charge include that rearrangement.", "HSE06": -1.48, "HISS": -1.58}, {"member": "at a depth of 2.0 Å (O73, which was bonded to two Al)", "note": "At mid-gap HSE06 has the charge +2 when bare, and +3 with the passivant. Bare: In HSE06's charge +2 the atoms that have moved or rebonded reach nearly or right across the cell, so that form may need its own periodic images. In HSE06's charge +3 the passivant has left the vacancy's neighbours, and bonds only to O139. That charge's energies and levels are those of the open vacancy with the passivant beside it. In HSE06's charge +2 the passivant has left the vacancy's neighbours, and bonds only to O139. That charge's energies and levels are those of the open vacancy with the passivant beside it. With the passivant: In r²SCAN charge +3 lies 0.59 eV lower, by its relaxation alone, once the defect has moved to a site nearby, which isn't counted here. With the passivant: In HSE06 these atoms have left their sites in the clean stack, by up to 1.5 Å: in charge +3 and +2, O111. The energies and levels of such a charge include that rearrangement."}, {"member": "at a depth of 5.1 Å (O234, which was bonded to three Al)", "note": "At mid-gap HSE06 has the charge +2 when bare, and +3 with the passivant. In HSE06's charge +3 the passivant has left the vacancy's neighbours, and bonds only to O270. The vacancy has itself moved or spread, so that charge's energies and levels include a rearrangement, which the bare defect's may lack. In HSE06's charge +2 the passivant has left the vacancy's neighbours, and bonds only to O201. That charge's energies and levels are those of the open vacancy with the passivant beside it. Bare: In r²SCAN charge +2 lies 0.22 eV lower, by its relaxation alone, once the defect has moved to a site nearby, which isn't counted here. Bare: In HSE06's charge +2 the stack has rebonded well beyond the defect, and an atom over 5 Å away has moved by over 1 Å. Its energy and levels include that rearrangement. With the passivant: In charge +3 the atoms ended in different forms in HSE06 and r²SCAN, so part of their difference is one of structure. With the passivant: In HSE06's charge +3 the stack has rebonded well beyond the defect, and an atom over 5 Å away has moved by over 1 Å. Its energy and levels include that rearrangement.", "HSE06": -1.47, "HISS": -1.62, "r²SCAN": -1.11}]}, {"quantity": "the level +3/+2 with the passivant, in eV over the valence edge of amorphous InGaZnO₄", "methods_and_checks": ["Plane-wave PAW DFT, with waves that fade out about a cutoff of 510 eV and end at 561, the one k-point (¼, ¼, ¼) and 0.01 eV of Gaussian smearing. The meta-GGA r²SCAN and the screened hybrid HSE06 each relaxed all the atoms, at a fixed lattice. The learned potential PET-MAD proposed the forms. Each defect is in its lowest held charge, and a group such as OH is whole unless a note says otherwise. A layer's band edges are calculated apart, in the same functional on a k-mesh, and lined up by the potential at its inner atoms. They are the bulk material's, and lack a thin layer's confinement, though a monolayer's are those of the lone sheet. A crystal's have r²SCAN's shift from spin–orbit coupling, which nothing else has, and a glass's lie in the tails of its bands. Against 10 measured activation energies of H₂'s reaction with dangling bonds and of the H's loss, with zero-point terms, HSE06 was 0.35 eV off on average (16% of their size). That missed our marks, but beat predicting no change between like cases. The others' mean misses were: HISS 0.36 eV (17%), r²SCAN 0.39 eV (18%). At the Si and Ge of a channel, its barriers counted from H₂ in the gas were on average 0.33 eV too low (21%), and its energies to free an H atom 0.48 eV too high (18%). Some of the measured barriers count from H₂ dissolved in the oxide, which could move that first error by 0.1 eV (6%) either way. Those are all in Si, SiGe, SiC or SiO₂, and no other material's, passivant's or step's energy was checked. r²SCAN's anharmonic X–H stretches were on average 2.6% from 12 measured ones, some of them on free surfaces. That failed our check, as it did no better between like cases than predicting no change. Against 10 measured levels of dangling bonds at Si and SiC under SiO₂, HSE06 was 0.58 eV off on average (28% of the gap). That failed our check, as it did no better between like cases than predicting no change. On Si its +1/0 levels were on average 0.31 eV too low (28%), and its 0/−1 levels 0.13 eV too high (12%). On SiC those of a C adatom over a second-layer C, which may not be the measured centre, were 2.01 eV too high (62%). Against 46 measured levels of main-group defects in bulk crystals, placed in the middle of such stacks' channels, HSE06 gave a value for 43, and was 0.13 eV off on average (7% of the gap). That missed our marks, but beat predicting no change between like cases. Against 24 measured levels of transition metals placed likewise, HSE06 was 0.18 eV off on average (13% of the gap). That passed our check. Against 9 measured levels in insulators, which are less surely assigned, HSE06 gave a value for 7, and was 0.54 eV off on average (8% of the insulator's calculated gap), mostly too low. That missed our marks, but beat predicting no change between like cases. Against 36 measured valence offsets at insulators, HSE06 was 0.73 eV off on average (36% of their size), mostly too low. That missed our marks, but beat predicting no change between like cases. HSE06's isotropic hyperfine couplings were a median of 22% from 9 measured ones. That missed our marks, but beat predicting no change between like cases. For amorphous Al₂O₃ on amorphous InGaZnO₄, the HSE06 barrier for holes from amorphous InGaZnO₄ into amorphous Al₂O₃, as a mean over its interfaces, is 1.21 eV (127%) under one laboratory's measurement, and has the opposite sign, so which side's band edge is the higher is probably wrong here."], "members": [{"member": "at a depth of 0.4 Å (O214, which was bonded to two Al and two In)", "note": "In HSE06 these two charges are never the lowest together. In HSE06's charge +3 the passivant has left the vacancy's neighbours, and bonds only to O222. The vacancy has itself moved or spread, so that charge's energies and levels include a rearrangement. In HSE06's charge +2 the passivant has left the vacancy's neighbours, and bonds only to O93. That charge's energies and levels are those of the open vacancy with the passivant beside it. This site's other passivants may count from the higher form, so their energies needn't compare with these. Bare: In HSE06's charge +2 the form given has rebonded, so that the defect left the site at which it was made, or spread into the glass. A level to a charge that stayed includes that rearrangement, which needn't be undone when the carrier returns. Bare: In HSE06 these atoms have left their sites in the clean stack, by up to 1.5 Å: in charge 0, Al148. The energies and levels of such a charge include that rearrangement. Bare: In HSE06 the far atoms' potential fits the model of charge +2 poorly, so its correction is less sure. With the passivant: In HSE06's charge +3 the form given has rebonded, so that the defect left the site at which it was made, or spread into the glass. A level to a charge that stayed includes that rearrangement, which needn't be undone when the carrier returns. With the passivant: In HSE06 these atoms have left their sites in the clean stack, by up to 1.9 Å: in charge +1, Zn49 and Al148. The energies and levels of such a charge include that rearrangement. With the passivant: In HSE06 the far atoms' potential fits the model of charge +3 poorly, so its correction is less sure.", "HSE06": 4.73, "HISS": 5.51, "TASK": 4.15, "r²SCAN": 3.76}, {"member": "at a depth of 2.0 Å (O73, which was bonded to two Al)", "note": "In HSE06 these two charges are never the lowest together. In HSE06's charge +3 the passivant has left the vacancy's neighbours, and bonds only to O139. That charge's energies and levels are those of the open vacancy with the passivant beside it. In HSE06's charge +2 the passivant has left the vacancy's neighbours, and bonds only to O139. That charge's energies and levels are those of the open vacancy with the passivant beside it. With the passivant: In r²SCAN charge +3 lies 0.59 eV lower, by its relaxation alone, once the defect has moved to a site nearby, which isn't counted here. With the passivant: In HSE06 these atoms have left their sites in the clean stack, by up to 1.5 Å: in charge +3 and +2, O111. The energies and levels of such a charge include that rearrangement.", "HSE06": 4.2, "HISS": 4.8, "TASK": 3.63, "r²SCAN": 3.21}, {"member": "at a depth of 5.1 Å (O234, which was bonded to three Al)", "note": "In HSE06 these two charges are never the lowest together. In HSE06's charge +3 the passivant has left the vacancy's neighbours, and bonds only to O270. The vacancy has itself moved or spread, so that charge's energies and levels include a rearrangement, which the bare defect's may lack. In HSE06's charge +2 the passivant has left the vacancy's neighbours, and bonds only to O201. That charge's energies and levels are those of the open vacancy with the passivant beside it. Bare: In r²SCAN charge +2 lies 0.22 eV lower, by its relaxation alone, once the defect has moved to a site nearby, which isn't counted here. Bare: In HSE06's charge +2 the stack has rebonded well beyond the defect, and an atom over 5 Å away has moved by over 1 Å. Its energy and levels include that rearrangement. With the passivant: In charge +3 the atoms ended in different forms in HSE06 and r²SCAN, so part of their difference is one of structure. With the passivant: In HSE06's charge +3 the stack has rebonded well beyond the defect, and an atom over 5 Å away has moved by over 1 Å. Its energy and levels include that rearrangement.", "HSE06": 5.3, "HISS": 6.02, "TASK": 4.94, "r²SCAN": 4.51}], "agreement": {"margin": 0.05, "HISS against HSE06": {"on_each_member's_sign": {"agree": 3, "disagree": 0}, "on_each_pair's_order": {"agree": 3, "disagree": 0}, "mean_difference": 0.7, "mean_absolute_difference_as_percent_of_the_mean_size": 14.8, "mean_absolute_difference_in_changes_between_members_as_percent_of_their_mean_size": 16.4}, "TASK against HSE06": {"on_each_member's_sign": {"agree": 3, "disagree": 0}, "on_each_pair's_order": {"agree": 3, "disagree": 0}, "mean_difference": -0.503, "mean_absolute_difference_as_percent_of_the_mean_size": 10.6, "mean_absolute_difference_in_changes_between_members_as_percent_of_their_mean_size": 20.0}, "r²SCAN against HSE06": {"on_each_member's_sign": {"agree": 3, "disagree": 0}, "on_each_pair's_order": {"agree": 3, "disagree": 0}, "mean_difference": -0.917, "mean_absolute_difference_as_percent_of_the_mean_size": 19.3, "mean_absolute_difference_in_changes_between_members_as_percent_of_their_mean_size": 18.2}}}, {"quantity": "the level +3/+1 with the passivant, in eV over the valence edge of amorphous InGaZnO₄", "methods_and_checks": ["Plane-wave PAW DFT, with waves that fade out about a cutoff of 510 eV and end at 561, the one k-point (¼, ¼, ¼) and 0.01 eV of Gaussian smearing. The meta-GGA r²SCAN and the screened hybrid HSE06 each relaxed all the atoms, at a fixed lattice. The learned potential PET-MAD proposed the forms. Each defect is in its lowest held charge, and a group such as OH is whole unless a note says otherwise. A layer's band edges are calculated apart, in the same functional on a k-mesh, and lined up by the potential at its inner atoms. They are the bulk material's, and lack a thin layer's confinement, though a monolayer's are those of the lone sheet. A crystal's have r²SCAN's shift from spin–orbit coupling, which nothing else has, and a glass's lie in the tails of its bands. Against 10 measured activation energies of H₂'s reaction with dangling bonds and of the H's loss, with zero-point terms, HSE06 was 0.35 eV off on average (16% of their size). That missed our marks, but beat predicting no change between like cases. The others' mean misses were: HISS 0.36 eV (17%), r²SCAN 0.39 eV (18%). At the Si and Ge of a channel, its barriers counted from H₂ in the gas were on average 0.33 eV too low (21%), and its energies to free an H atom 0.48 eV too high (18%). Some of the measured barriers count from H₂ dissolved in the oxide, which could move that first error by 0.1 eV (6%) either way. Those are all in Si, SiGe, SiC or SiO₂, and no other material's, passivant's or step's energy was checked. r²SCAN's anharmonic X–H stretches were on average 2.6% from 12 measured ones, some of them on free surfaces. That failed our check, as it did no better between like cases than predicting no change. Against 10 measured levels of dangling bonds at Si and SiC under SiO₂, HSE06 was 0.58 eV off on average (28% of the gap). That failed our check, as it did no better between like cases than predicting no change. On Si its +1/0 levels were on average 0.31 eV too low (28%), and its 0/−1 levels 0.13 eV too high (12%). On SiC those of a C adatom over a second-layer C, which may not be the measured centre, were 2.01 eV too high (62%). Against 46 measured levels of main-group defects in bulk crystals, placed in the middle of such stacks' channels, HSE06 gave a value for 43, and was 0.13 eV off on average (7% of the gap). That missed our marks, but beat predicting no change between like cases. Against 24 measured levels of transition metals placed likewise, HSE06 was 0.18 eV off on average (13% of the gap). That passed our check. Against 9 measured levels in insulators, which are less surely assigned, HSE06 gave a value for 7, and was 0.54 eV off on average (8% of the insulator's calculated gap), mostly too low. That missed our marks, but beat predicting no change between like cases. Against 36 measured valence offsets at insulators, HSE06 was 0.73 eV off on average (36% of their size), mostly too low. That missed our marks, but beat predicting no change between like cases. HSE06's isotropic hyperfine couplings were a median of 22% from 9 measured ones. That missed our marks, but beat predicting no change between like cases. For amorphous Al₂O₃ on amorphous InGaZnO₄, the HSE06 barrier for holes from amorphous InGaZnO₄ into amorphous Al₂O₃, as a mean over its interfaces, is 1.21 eV (127%) under one laboratory's measurement, and has the opposite sign, so which side's band edge is the higher is probably wrong here."], "members": [{"member": "at a depth of 0.4 Å (O214, which was bonded to two Al and two In)", "note": "In HSE06's charge +3 the passivant has left the vacancy's neighbours, and bonds only to O222. The vacancy has itself moved or spread, so that charge's energies and levels include a rearrangement. In HSE06's charge +2 the passivant has left the vacancy's neighbours, and bonds only to O93. That charge's energies and levels are those of the open vacancy with the passivant beside it. This site's other passivants may count from the higher form, so their energies needn't compare with these. Bare: In HSE06's charge +2 the form given has rebonded, so that the defect left the site at which it was made, or spread into the glass. A level to a charge that stayed includes that rearrangement, which needn't be undone when the carrier returns. Bare: In HSE06 these atoms have left their sites in the clean stack, by up to 1.5 Å: in charge 0, Al148. The energies and levels of such a charge include that rearrangement. Bare: In HSE06 the far atoms' potential fits the model of charge +2 poorly, so its correction is less sure. With the passivant: In HSE06's charge +3 the form given has rebonded, so that the defect left the site at which it was made, or spread into the glass. A level to a charge that stayed includes that rearrangement, which needn't be undone when the carrier returns. With the passivant: In HSE06 these atoms have left their sites in the clean stack, by up to 1.9 Å: in charge +1, Zn49 and Al148. The energies and levels of such a charge include that rearrangement. With the passivant: In HSE06 the far atoms' potential fits the model of charge +3 poorly, so its correction is less sure.", "HSE06": 3.4, "HISS": 3.99, "TASK": 2.53, "r²SCAN": 2.48}, {"member": "at a depth of 1.4 Å (O194, which was bonded to three Al)", "note": "In HSE06's charge +3 the passivant has left the vacancy's neighbours, and bonds only to O236 and O73. The vacancy has itself moved or spread, so that charge's energies and levels include a rearrangement, which the bare defect's may lack. Bare: In r²SCAN charge +2 lies 1.99 eV lower, by its relaxation alone, once the defect has moved to a site nearby, which isn't counted here. With the passivant: In HSE06 these atoms have left their sites in the clean stack, by up to 1.6 Å: in charge +3, O73. The energies and levels of such a charge include that rearrangement.", "HSE06": 2.78, "HISS": 3.28, "r²SCAN": 1.83}, {"member": "at a depth of 2.0 Å (O73, which was bonded to two Al)", "note": "In HSE06's charge +3 the passivant has left the vacancy's neighbours, and bonds only to O139. That charge's energies and levels are those of the open vacancy with the passivant beside it. In HSE06's charge +2 the passivant has left the vacancy's neighbours, and bonds only to O139. That charge's energies and levels are those of the open vacancy with the passivant beside it. With the passivant: In r²SCAN charge +3 lies 0.59 eV lower, by its relaxation alone, once the defect has moved to a site nearby, which isn't counted here. With the passivant: In HSE06 these atoms have left their sites in the clean stack, by up to 1.5 Å: in charge +3 and +2, O111. The energies and levels of such a charge include that rearrangement.", "HSE06": 3.02, "HISS": 3.56, "TASK": 2.14, "r²SCAN": 2.06}, {"member": "at a depth of 5.1 Å (O234, which was bonded to three Al)", "note": "In HSE06's charge +3 the passivant has left the vacancy's neighbours, and bonds only to O270. The vacancy has itself moved or spread, so that charge's energies and levels include a rearrangement, which the bare defect's may lack. In HSE06's charge +2 the passivant has left the vacancy's neighbours, and bonds only to O201. That charge's energies and levels are those of the open vacancy with the passivant beside it. Bare: In r²SCAN charge +2 lies 0.22 eV lower, by its relaxation alone, once the defect has moved to a site nearby, which isn't counted here. Bare: In HSE06's charge +2 the stack has rebonded well beyond the defect, and an atom over 5 Å away has moved by over 1 Å. Its energy and levels include that rearrangement. With the passivant: In charge +3 the atoms ended in different forms in HSE06 and r²SCAN, so part of their difference is one of structure. With the passivant: In HSE06's charge +3 the stack has rebonded well beyond the defect, and an atom over 5 Å away has moved by over 1 Å. Its energy and levels include that rearrangement.", "HSE06": 3.11, "HISS": 3.69, "TASK": 2.34, "r²SCAN": 2.24}]}, {"quantity": "the level +2/+1 with the passivant, in eV over the valence edge of amorphous InGaZnO₄", "methods_and_checks": ["Plane-wave PAW DFT, with waves that fade out about a cutoff of 510 eV and end at 561, the one k-point (¼, ¼, ¼) and 0.01 eV of Gaussian smearing. The meta-GGA r²SCAN and the screened hybrid HSE06 each relaxed all the atoms, at a fixed lattice. The learned potential PET-MAD proposed the forms. Each defect is in its lowest held charge, and a group such as OH is whole unless a note says otherwise. A layer's band edges are calculated apart, in the same functional on a k-mesh, and lined up by the potential at its inner atoms. They are the bulk material's, and lack a thin layer's confinement, though a monolayer's are those of the lone sheet. A crystal's have r²SCAN's shift from spin–orbit coupling, which nothing else has, and a glass's lie in the tails of its bands. Against 10 measured activation energies of H₂'s reaction with dangling bonds and of the H's loss, with zero-point terms, HSE06 was 0.35 eV off on average (16% of their size). That missed our marks, but beat predicting no change between like cases. The others' mean misses were: HISS 0.36 eV (17%), r²SCAN 0.39 eV (18%). At the Si and Ge of a channel, its barriers counted from H₂ in the gas were on average 0.33 eV too low (21%), and its energies to free an H atom 0.48 eV too high (18%). Some of the measured barriers count from H₂ dissolved in the oxide, which could move that first error by 0.1 eV (6%) either way. Those are all in Si, SiGe, SiC or SiO₂, and no other material's, passivant's or step's energy was checked. r²SCAN's anharmonic X–H stretches were on average 2.6% from 12 measured ones, some of them on free surfaces. That failed our check, as it did no better between like cases than predicting no change. Against 10 measured levels of dangling bonds at Si and SiC under SiO₂, HSE06 was 0.58 eV off on average (28% of the gap). That failed our check, as it did no better between like cases than predicting no change. On Si its +1/0 levels were on average 0.31 eV too low (28%), and its 0/−1 levels 0.13 eV too high (12%). On SiC those of a C adatom over a second-layer C, which may not be the measured centre, were 2.01 eV too high (62%). Against 46 measured levels of main-group defects in bulk crystals, placed in the middle of such stacks' channels, HSE06 gave a value for 43, and was 0.13 eV off on average (7% of the gap). That missed our marks, but beat predicting no change between like cases. Against 24 measured levels of transition metals placed likewise, HSE06 was 0.18 eV off on average (13% of the gap). That passed our check. Against 9 measured levels in insulators, which are less surely assigned, HSE06 gave a value for 7, and was 0.54 eV off on average (8% of the insulator's calculated gap), mostly too low. That missed our marks, but beat predicting no change between like cases. Against 36 measured valence offsets at insulators, HSE06 was 0.73 eV off on average (36% of their size), mostly too low. That missed our marks, but beat predicting no change between like cases. HSE06's isotropic hyperfine couplings were a median of 22% from 9 measured ones. That missed our marks, but beat predicting no change between like cases. For amorphous Al₂O₃ on amorphous InGaZnO₄, the HSE06 barrier for holes from amorphous InGaZnO₄ into amorphous Al₂O₃, as a mean over its interfaces, is 1.21 eV (127%) under one laboratory's measurement, and has the opposite sign, so which side's band edge is the higher is probably wrong here."], "members": [{"member": "at a depth of 0.4 Å (O214, which was bonded to two Al and two In)", "note": "In HSE06 these two charges are never the lowest together. In HSE06's charge +3 the passivant has left the vacancy's neighbours, and bonds only to O222. The vacancy has itself moved or spread, so that charge's energies and levels include a rearrangement. In HSE06's charge +2 the passivant has left the vacancy's neighbours, and bonds only to O93. That charge's energies and levels are those of the open vacancy with the passivant beside it. This site's other passivants may count from the higher form, so their energies needn't compare with these. Bare: In HSE06's charge +2 the form given has rebonded, so that the defect left the site at which it was made, or spread into the glass. A level to a charge that stayed includes that rearrangement, which needn't be undone when the carrier returns. Bare: In HSE06 these atoms have left their sites in the clean stack, by up to 1.5 Å: in charge 0, Al148. The energies and levels of such a charge include that rearrangement. Bare: In HSE06 the far atoms' potential fits the model of charge +2 poorly, so its correction is less sure. With the passivant: In HSE06's charge +3 the form given has rebonded, so that the defect left the site at which it was made, or spread into the glass. A level to a charge that stayed includes that rearrangement, which needn't be undone when the carrier returns. With the passivant: In HSE06 these atoms have left their sites in the clean stack, by up to 1.9 Å: in charge +1, Zn49 and Al148. The energies and levels of such a charge include that rearrangement. With the passivant: In HSE06 the far atoms' potential fits the model of charge +3 poorly, so its correction is less sure.", "HSE06": 2.06, "HISS": 2.48, "TASK": 0.91, "r²SCAN": 1.2}, {"member": "at a depth of 2.0 Å (O73, which was bonded to two Al)", "note": "In HSE06 these two charges are never the lowest together. In HSE06's charge +3 the passivant has left the vacancy's neighbours, and bonds only to O139. That charge's energies and levels are those of the open vacancy with the passivant beside it. In HSE06's charge +2 the passivant has left the vacancy's neighbours, and bonds only to O139. That charge's energies and levels are those of the open vacancy with the passivant beside it. With the passivant: In r²SCAN charge +3 lies 0.59 eV lower, by its relaxation alone, once the defect has moved to a site nearby, which isn't counted here. With the passivant: In HSE06 these atoms have left their sites in the clean stack, by up to 1.5 Å: in charge +3 and +2, O111. The energies and levels of such a charge include that rearrangement.", "HSE06": 1.84, "HISS": 2.31, "TASK": 0.66, "r²SCAN": 0.91}, {"member": "at a depth of 5.1 Å (O234, which was bonded to three Al)", "note": "In HSE06 these two charges are never the lowest together. In HSE06's charge +3 the passivant has left the vacancy's neighbours, and bonds only to O270. The vacancy has itself moved or spread, so that charge's energies and levels include a rearrangement, which the bare defect's may lack. In HSE06's charge +2 the passivant has left the vacancy's neighbours, and bonds only to O201. That charge's energies and levels are those of the open vacancy with the passivant beside it. Bare: In r²SCAN charge +2 lies 0.22 eV lower, by its relaxation alone, once the defect has moved to a site nearby, which isn't counted here. Bare: In HSE06's charge +2 the stack has rebonded well beyond the defect, and an atom over 5 Å away has moved by over 1 Å. Its energy and levels include that rearrangement. With the passivant: In charge +3 the atoms ended in different forms in HSE06 and r²SCAN, so part of their difference is one of structure. With the passivant: In HSE06's charge +3 the stack has rebonded well beyond the defect, and an atom over 5 Å away has moved by over 1 Å. Its energy and levels include that rearrangement.", "HSE06": 0.92, "HISS": 1.37, "TASK": -0.27, "r²SCAN": -0.03}], "agreement": {"margin": 0.05, "HISS against HSE06": {"on_each_member's_sign": {"agree": 3, "disagree": 0}, "on_each_pair's_order": {"agree": 3, "disagree": 0}, "mean_difference": 0.447, "mean_absolute_difference_as_percent_of_the_mean_size": 27.8, "mean_absolute_difference_in_changes_between_members_as_percent_of_their_mean_size": 4.4}, "TASK against HSE06": {"on_each_member's_sign": {"agree": 2, "disagree": 1}, "on_each_pair's_order": {"agree": 3, "disagree": 0}, "mean_difference": -1.17, "mean_absolute_difference_as_percent_of_the_mean_size": 73.0, "mean_absolute_difference_in_changes_between_members_as_percent_of_their_mean_size": 3.5}, "r²SCAN against HSE06": {"on_each_member's_sign": {"agree": 2, "disagree": 0, "too_close_to_tell": 1}, "on_each_pair's_order": {"agree": 3, "disagree": 0}, "mean_difference": -0.913, "mean_absolute_difference_as_percent_of_the_mean_size": 56.8, "mean_absolute_difference_in_changes_between_members_as_percent_of_their_mean_size": 7.9}}}]}